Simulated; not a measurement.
{"formula": "Y3AuIn3Ge2", "space_group": "P-62m", "property": "relaxed structure and formation energy", "method": {"name": "r²SCAN", "program": "dft", "known_error": "On alloys and other crystals with few anions or none in our tests, it missed measured formation enthalpies by 0.05 eV per atom and volumes by 1.5% on average. Its competing phases and elements may have used any of our builds. Put on one zero, their energies agreed within 0.13 meV per atom in nine of ten, but about one magnetic run in fifty ended in another state."}, "notes": ["A learned potential took the relaxation's first steps, and DFT finished it. No distortion of lower symmetry was looked for, except any that an order of spins or orbitals brings, so the crystal may be unstable against one.", "The values with spin–orbit coupling rest on a further run, with no atom moved. All the others leave it out.", "The hull is built from a list of measured and predicted phases of these elements, in the same method. Most of those were relaxed by a learned potential and then loosely by DFT, which in a few left the potential's cell as it was.", "In our tests the cohesive energies of 22 transition metals missed by 0.4 eV per atom on average, and a compound carries its elements' errors in proportion.", "The states at the Fermi level are averaged over about 0.1 eV.", "The formation energy is relative to hcp Y (ferromagnetic in r²SCAN, unlike the real metal; the moments lower that metal by about 40 meV per Y atom), fcc Au, tetragonal In and diamond Ge.", "Our list of phases has no other structure of this formula, so none was compared."], "structure": {"cell": {"a": 7.407, "c": 4.326}, "sites": [["Y", "3f", 0.4074, 0, 0], ["Au", "1a", 0, 0, 0], ["In", "3g", 0.7506, 0, 0.5], ["Ge", "2d", "1/3", "2/3", 0.5]], "relaxed_in": "r²SCAN", "before_relaxation": {"source": "a calculated one from the Alexandria database", "space_group": "P-62m", "cell": {"a": 7.477, "c": 4.336}, "sites": [["Y", "3f", 0.4071, 0, 0], ["Au", "1a", 0, 0, 0], ["In", "3g", 0.7492, 0, 0.5], ["Ge", "2d", "1/3", "2/3", 0.5]]}}, "values": {"formation_energy_eV_per_atom": -0.711, "energy_above_hull_meV_per_atom": 47, "cohesive_energy_eV_per_atom": 4.13, "band_gap_eV": 0.0, "states_at_fermi_level_per_eV_per_atom": 0.55, "unenhanced_sommerfeld_coefficient_mJ_per_K2_per_mol_of_atoms": 1.31, "density_g_per_cm3": 7.7, "volume_Å3_per_atom": 22.84, "magnetic_order": "none", "formation_energy_with_spin_orbit_eV_per_atom": -0.719, "band_gap_with_spin_orbit_eV": 0.0, "states_at_fermi_level_with_spin_orbit_per_eV_per_atom": 0.56, "dimensions_of_bonding": 3, "is_polar": false, "nearest_neighbours_Å": {"In–Ge": 2.83, "Au–In": 2.84, "Y–Au": 3.02}, "neighbours": {"Y": "1 Au at 3.02 Å, 4 Ge at 3.12 Å and 6 In (2 at 3.34 and 4 at 3.41 Å)", "Au": "6 In at 2.84 Å and 3 Y at 3.02 Å", "In": "2 Ge at 2.83 Å, 2 Au at 2.84 Å, 2 In at 3.20 Å and 6 Y (2 at 3.34 and 4 at 3.41 Å)", "Ge": "3 In at 2.83 Å and 6 Y at 3.12 Å"}, "shortest_distances_of_other_pairs_Å": {"Y–Y": 3.89}, "lowest_mixture_of_other_formulas": [{"formula": "YIn3", "space_group": "Pm-3m", "share_of_atoms": 0.444, "formation_energy_eV_per_atom": -0.528, "structure_is_from": "the Materials Project"}, {"formula": "YAuGe", "space_group": "P6_3mc", "share_of_atoms": 0.333, "formation_energy_eV_per_atom": -0.919, "structure_is_from": "the Materials Project"}, {"formula": "YGe", "space_group": "Cmcm", "share_of_atoms": 0.222, "formation_energy_eV_per_atom": -0.977, "structure_is_from": "the Materials Project"}], "energy_above_that_mixture_meV_per_atom": 47}, "notes_on_the_results": {"notes": ["No lower state came from starting with parallel or opposed spins."]}, "run_times": {"relaxation_and_ground_state": ["The learned potential PET-MAD, first guess at the structure, which DFT may not use (9 atoms): 15 s on 4 vCPUs (AMD EPYC).", "r²SCAN single point, 9 runs: from 9 s (9 atoms, 200 k-points, light settings) to 40 s (18 atoms, 100 k-points, spin-polarised, light settings) on 4 vCPUs (AMD EPYC), summing to 3.4 min.", "r²SCAN single point, 3 runs (18 atoms, spin-polarised, light settings): from 23 s to 36 s (both of those: 144 k-points) on 16 vCPUs (AMD EPYC), summing to 84 s.", "r²SCAN relaxation (9 atoms, 225 k-points, 5 steps): 26 s on 4 vCPUs (AMD EPYC).", "r²SCAN single point with band energies (9 atoms, 243 k-points, bands at 116 k-points): 15 s on 16 vCPUs (AMD EPYC).", "r²SCAN single point with density of states (9 atoms, 112 k-points, 896-point k-mesh for the density of states): 27 s on 4 vCPUs (AMD EPYC).", "r²SCAN+SOC single point with density of states (9 atoms, 112 k-points, 896-point k-mesh for the density of states): 31 s on 16 vCPUs (AMD EPYC).", "Together these used 53 vCPU-minutes."]}}